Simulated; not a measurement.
{"title": "The residual resistivity of ZrSi2 (C49) with vacancies on sites of Si, 5.9 for each 100 of all its sites, which is 9% of its Si sites", "composition, at.%": {"Zr": 35.4, "Si": 64.6}, "the perfect crystal": "ZrSi2 (C49), Cmcm (63)", "series": ["The residual resistivity of ZrSi2 (C49) with vacancies on sites of Si", "The residual resistivity of ZrSi2 (C49) with defects, about 6 for each 100 of all the crystal's sites", "The residual resistivity of silicides with vacancies on sites of Si, about 6 for each 100 of all the crystal's sites"], "method": "The Kubo–Greenwood formula, summed by our own script on the levels and velocities of plane-wave PAW DFT in VASP 6.6.1, in r²SCAN, PBEsol and LDA, all on structures that PBEsol relaxed at 400 eV on 2×2×2 k-points. Each method has one self-consistent run on each cell, on 8 other inequivalent k-points, at 400 eV, with a Gaussian smearing of 0.1 eV and the PBE PAW datasets Si and Zr_sv. The runs have no spin, and no moments were tried. A periodic cell conducts perfectly by itself, so each one's conductivity, as a mean over directions, was summed with an added scattering rate η of 0.1 to 0.5 eV (a Lorentzian's half width), and fitted to 1/(ρ + aη) + cη. The result is the cells' mean ρ, and the extrapolation is our own. The atoms are at rest, so it leaves out phonons, as well as grain boundaries, surfaces, spin–orbit coupling and localisation beyond the cell.", "structures found by": "Three supercells of different shapes each had 68 Zr and 136 Si sites. In each, 12 random Si atoms were taken out. Each cell was shaken and relaxed on the learned potential PET-MAD, and PBEsol then relaxed its atoms and its cell. The disorder is frozen in, and wasn't annealed. We didn't calculate whether the crystal would hold so much, or would hold it in this form, so a real film may instead have other defects, clusters or a second phase.", "our tests": "We compared about 680 of our results with about 3 defects for each 100 sites, in PBEsol, with the dilute limit by another method and program, which they needn't match exactly. In hosts with ample carriers, about 530 defects with no spin gave a median of 0.99 times that limit, with four fifths between 0.78 and 1.22 times, and all between 0.3 and 2.5. Another 70 weak scatterers, whose limit is under 5 µΩ·cm, gave 0.8 to 2.3 times, and 34 that were run with spin 0.2 to 1.9. In semimetals and other hosts with few carriers, 46 gave 0.1 to 3.3 times. That leaves out the cases that we call unresolved and ten whose guests lay in another place, and no larger amount was compared. The functionals share these errors, so their spread is no bound on them.", "lab check": "This method narrowly passed its lab check on crystals. r²SCAN (or PBEsol, for three with moments) was off by a factor of 1.32 on average, where our limit for passing is 1.35, against the measured residual resistivities of 21 crystals with 2 to 26% of vacancies or solutes. It gave 0.6 to 1.3 times the measured value, but 3.5 times for one nitride whose perfect crystal is unstable. It put in the right order all ten pairs that differ only in amount, and whose measured values differ by over 20%. None had interstitials or exchanged atoms, and none was of NiAl, TiN, Ru, Mo, Rh or Ir.", "results": {"r²SCAN": {"the residual resistivity, in µΩ·cm": 203, "the same from each cell alone, µΩ·cm": [200, 208, 201], "the same from η of 0.2 to 0.6 eV, µΩ·cm": 210, "the same for the perfect crystal, which should give zero, µΩ·cm": 5.4, "states at the Fermi level, per eV and atom": 0.28, "the perfect crystal's states there": 0.2}, "PBEsol": {"the residual resistivity, in µΩ·cm": 194, "the same from each cell alone, µΩ·cm": [194, 199, 189], "the same from η of 0.2 to 0.6 eV, µΩ·cm": 201, "the same for the perfect crystal, which should give zero, µΩ·cm": 6.1, "states at the Fermi level, per eV and atom": 0.31, "the perfect crystal's states there": 0.23}, "LDA": {"the residual resistivity, in µΩ·cm": 195, "the same from each cell alone, µΩ·cm": [194, 200, 191], "the same from η of 0.2 to 0.6 eV, µΩ·cm": 202, "the same for the perfect crystal, which should give zero, µΩ·cm": 6.2, "states at the Fermi level, per eV and atom": 0.31, "the perfect crystal's states there": 0.23}}, "the methods' range, as % of their mean": 5, "the resistivity over the number of defects for each 100 of all the sites, µΩ·cm": {"r²SCAN": 35, "PBEsol": 33, "LDA": 33}, "each element's rough share of the states at the Fermi level within the atoms' spheres, in r²SCAN, %": {"Zr": 75, "Si": 25}, "the relaxed cells, in PBEsol": {"density, g/cm³": 4.88, "the perfect crystal's density, g/cm³": 5.0, "swelling over the perfect crystal with as many sites, % by volume (unsure by 0.5 points or more)": -0.9, "the largest principal strain of any cell against the perfect crystal, at equal volumes, % (unsure by up to 2 points)": 0.6, "rms move of the atoms from their sites, Å": 0.09, "shortest and typical distance from an atom of the first element to the nearest of the second, Å": {"Zr–Zr": [3.43, 3.5], "Zr–Si": [2.64, 2.67], "Si–Si": [2.35, 2.46]}}, "the first cell": {"vectors, Å": [[0.004, -14.461, 0.005], [3.675, 0.004, -14.577], [14.707, -0.005, 3.646]], "atoms, Å": [["Si", 5.51, -13.65, -11.85], ["Si", 5.49, -0.75, -13.69], ["Si", 5.54, -10.86, -13.69], ["Si", 5.49, -3.62, -11.85], ["Si", 3.7, -6.4, -4.55], ["Si", 3.68, -7.96, -6.38], ["Si", 3.66, -3.62, -6.37], ["Si", 3.65, -10.84, -4.52], ["Si", 3.67, -6.49, -0.91], ["Si", 3.71, -8.05, -2.75], ["Si", 3.67, -3.62, -2.74], ["Si", 3.66, -10.85, -0.91], ["Si", 7.34, -6.47, -11.84], ["Si", 7.34, -8.06, -13.66], ["Si", 7.32, -3.62, -13.67], ["Si", 7.33, -10.84, -11.87], ["Si", 5.52, -13.69, -8.19], ["Si", 5.51, -0.78, -10.03], ["Si", 5.49, -10.83, -10.02], ["Si", 5.5, -3.61, -8.19], ["Si", 5.52, -13.66, -4.53], ["Si", 5.5, -0.83, -6.35], ["Si", 5.53, -10.87, -6.35], ["Si", 5.53, -13.67, -0.93], ["Si", 5.52, -0.84, -2.75], ["Si", 5.55, -3.6, -0.92], ["Si", 9.2, -13.69, -11.84], ["Si", 5.52, -0.8, 0.9], ["Si", 5.54, -10.86, 0.89], ["Si", 9.22, -3.62, -11.87], ["Si", 7.36, -6.43, -8.19], ["Si", 7.32, -8.02, -10.01], ["Si", 7.34, -3.62, -10.02], ["Si", 7.35, -10.84, -8.19], ["Si", 7.36, -6.41, -4.56], ["Si", 7.36, -8.0, -6.38], ["Si", 7.36, -3.63, -6.37], ["Si", 7.37, -10.85, -4.54], ["Si", 7.38, -6.35, -0.91], ["Si", 7.33, -8.0, -2.72], ["Si", 7.38, -3.62, -2.7], ["Si", 7.39, -10.84, -0.92], ["Si", 11.06, -6.32, -11.84], ["Si", 7.39, -7.93, 0.91], ["Si", 7.31, -3.63, 0.9], ["Si", 11.08, -10.84, -11.82], ["Si", 9.21, -13.68, -8.19], ["Si", 9.2, -0.8, -10.03], ["Si", 9.2, -10.85, -10.01], ["Si", 9.19, -3.61, -8.19], ["Si", 9.21, -13.7, -4.54], ["Si", 9.19, -0.82, -6.38], ["Si", 9.19, -10.84, -6.33], ["Si", 9.2, -3.63, -4.53], ["Si", 9.22, -13.72, -0.9], ["Si", 9.25, -0.84, -2.71], ["Si", 9.21, -10.83, -2.74], ["Si", 12.89, -13.71, -11.85], ["Si", 9.26, -0.85, 0.91], ["Si", 9.18, -10.84, 0.87], ["Si", 11.06, -6.48, -8.2], ["Si", 11.04, -7.98, -10.06], ["Si", 11.04, -3.62, -10.03], ["Si", 11.06, -10.86, -8.19], ["Si", 11.07, -7.81, -6.27], ["Si", 11.04, -3.63, -6.35], ["Si", 11.08, -10.84, -4.56], ["Si", 11.03, -6.35, -0.92], ["Si", 11.03, -7.77, -2.85], ["Si", 11.08, -3.62, -2.74], ["Si", 11.07, -10.84, -0.88], ["Si", 14.7, -6.4, -11.79], ["Si", 11.02, -7.94, 0.91], ["Si", 11.12, -3.6, 0.9], ["Si", 14.74, -10.84, -11.82], ["Si", 12.9, -13.63, -8.22], ["Si", 12.89, -0.82, -10.03], ["Si", 12.88, -10.83, -10.01], ["Si", 12.89, -3.61, -8.2], ["Si", 12.87, -13.88, -4.42], ["Si", 12.88, -0.74, -6.38], ["Si", 12.87, -10.83, -6.36], ["Si", 12.83, -3.63, -4.52], ["Si", 12.88, -13.96, -0.9], ["Si", 12.86, -10.84, -2.74], ["Si", 12.86, -3.62, -0.9], ["Si", 12.88, -13.84, 2.64], ["Si", 12.85, -10.81, 0.91], ["Si", 12.85, -3.63, 2.71], ["Si", 14.7, -7.86, -9.85], ["Si", 14.73, -3.62, -10.01], ["Si", 14.67, -6.6, -4.66], ["Si", 14.71, -3.63, -6.39], ["Si", 14.7, -10.83, -4.56], ["Si", 14.72, -6.45, -0.91], ["Si", 14.71, -8.0, -2.76], ["Si", 14.69, -3.61, -2.73], ["Si", 14.67, -10.82, -0.89], ["Si", 14.71, -6.5, 2.74], ["Si", 14.69, -8.08, 0.92], ["Si", 14.69, -3.61, 0.92], ["Si", 16.51, -13.57, -8.17], ["Si", 16.55, -0.71, -10.0], ["Si", 16.54, -10.82, -10.0], ["Si", 16.51, -3.65, -8.22], ["Si", 16.54, -13.64, -4.54], ["Si", 16.54, -0.74, -6.38], ["Si", 16.56, -10.84, -6.34], ["Si", 16.57, -3.64, -4.55], ["Si", 1.83, -13.66, -4.55], ["Si", 1.78, -0.77, -6.38], ["Si", 1.87, -10.84, -6.36], ["Si", 1.83, -3.63, -4.56], ["Si", 1.8, -13.57, -0.91], ["Si", 1.77, -0.73, -2.72], ["Si", 1.85, -10.84, -2.75], ["Si", 1.85, -3.63, -0.94], ["Si", 3.63, -6.69, -11.73], ["Si", 3.64, -8.07, -13.66], ["Si", 3.67, -3.62, -13.66], ["Si", 3.63, -10.83, -11.86], ["Si", 3.66, -6.65, -8.34], ["Si", 3.65, -3.63, -10.03], ["Si", 3.65, -10.83, -8.22], ["Zr", 5.47, -5.76, -13.64], ["Zr", 5.5, -8.74, -11.84], ["Zr", 3.68, -12.98, -6.37], ["Zr", 3.6, -1.5, -4.55], ["Zr", 3.66, -12.97, -2.73], ["Zr", 3.65, -1.49, -0.91], ["Zr", 3.7, -12.98, 0.92], ["Zr", 7.34, -1.5, -11.85], ["Zr", 5.52, -5.72, -10.02], ["Zr", 5.52, -8.75, -8.17], ["Zr", 5.5, -5.72, -6.44], ["Zr", 5.53, -8.75, -4.59], ["Zr", 5.5, -5.71, -2.71], ["Zr", 5.53, -8.75, -0.88], ["Zr", 5.48, -5.73, 0.91], ["Zr", 9.19, -8.74, -11.85], ["Zr", 7.36, -12.97, -10.02], ["Zr", 7.35, -1.49, -8.21], ["Zr", 7.36, -12.99, -6.38], ["Zr", 7.39, -1.51, -4.55], ["Zr", 7.4, -12.98, -2.73], ["Zr", 7.35, -1.5, -0.91], ["Zr", 7.37, -12.99, 0.92], ["Zr", 11.02, -1.51, -11.85], ["Zr", 9.18, -5.73, -10.01], ["Zr", 9.23, -8.73, -8.19], ["Zr", 9.21, -5.73, -6.39], ["Zr", 9.19, -8.73, -4.55], ["Zr", 9.21, -5.7, -2.74], ["Zr", 9.22, -8.7, -0.94], ["Zr", 9.22, -5.63, 0.93], ["Zr", 12.89, -8.71, -11.83], ["Zr", 11.03, -12.98, -10.02], ["Zr", 11.04, -1.49, -8.19], ["Zr", 11.05, -12.99, -6.36], ["Zr", 11.03, -1.49, -4.58], ["Zr", 11.03, -12.96, -2.71], ["Zr", 11.15, -1.5, -0.92], ["Zr", 11.03, -12.96, 0.91], ["Zr", 14.76, -1.51, -11.83], ["Zr", 12.87, -5.71, -9.99], ["Zr", 12.8, -8.75, -8.18], ["Zr", 12.86, -5.69, -6.38], ["Zr", 12.88, -8.73, -4.56], ["Zr", 12.92, -5.76, -2.74], ["Zr", 12.83, -8.69, -0.95], ["Zr", 12.91, -5.77, 0.93], ["Zr", 12.8, -8.71, 2.75], ["Zr", 14.72, -12.96, -10.06], ["Zr", 14.72, -1.48, -8.18], ["Zr", 14.68, -12.96, -6.32], ["Zr", 14.71, -1.51, -4.57], ["Zr", 14.69, -12.94, -2.7], ["Zr", 14.67, -1.51, -0.91], ["Zr", 14.69, -12.92, 0.87], ["Zr", 14.7, -1.52, 2.75], ["Zr", 16.6, -5.76, -9.99], ["Zr", 16.52, -8.77, -8.14], ["Zr", 16.51, -5.74, -6.38], ["Zr", 16.54, -8.75, -4.56], ["Zr", 1.83, -5.75, -6.43], ["Zr", 1.84, -8.72, -4.58], ["Zr", 1.83, -5.76, -2.73], ["Zr", 1.85, -8.74, -0.9], ["Zr", 3.66, -12.94, -13.65], ["Zr", 3.67, -1.49, -11.85], ["Zr", 3.69, -12.97, -10.02], ["Zr", 3.66, -1.48, -8.21]]}, "run_times": ["relaxations with the learned potential PET-MAD, and not DFT, 4 runs (192 to 204 atoms): 17 to 38 s each on 4 vCPUs (AMD EPYC, Intel Xeon).", "PBEsol relaxation, in VASP, 4 runs (192 to 204 atoms): 2,383 to 3,144 s each on 32 vCPUs (AMD EPYC, Intel Xeon).", "r²SCAN single point with optical matrix elements, in VASP, 6 runs (192 to 204 atoms): 1,566 to 3,714 s each on 32 vCPUs (AMD EPYC).", "PBEsol single point with optical matrix elements, in VASP, 6 runs (192 to 204 atoms): 1,010 to 2,282 s each on 32 vCPUs (AMD EPYC).", "LDA single point with optical matrix elements, in VASP, 6 runs (192 to 204 atoms): 1,492 to 2,649 s each on 32 vCPUs (AMD EPYC, Intel Xeon)."]}